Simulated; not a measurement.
{"formula": "AsSeCl", "space_group": "P2_1/c", "property": "band gap", "method": {"name": "HSE06, without phonons or spin–orbit coupling, but for the values that name the coupling", "program": "dft", "known_error": "In our tests on 150 semiconductors to which it gave 1 to 4 eV, HSE06 missed the measured gap by 0.3 eV on average, and was up to about 1 eV too narrow in ionic ones."}, "notes": ["HSE06's band edges were sought on its k-mesh, at points where the ground state's bands lie at or near their edges, and where its own levels pointed to a narrower gap. So a place that symmetry doesn't fix is usually taken from those bands, and is only rough.", "Coordinates of k are in the reciprocal axes of the conventional cell."], "caution": "The crystal's structure or ground state is in some doubt; see the notes after the results.", "values": {"band_gap_eV": 1.95, "gap_type": "indirect", "valence_top_at": "near k = (0, 0.15, 0)", "conduction_bottom_at": "zone-boundary point k = (0.5, 0, −1)", "least_direct_gap_eV": 2.3, "least_direct_gap_at": "near k = (0.36, 0, −0.08)", "band_gap_with_spin_orbit_eV": 1.94}, "structure": {"cell": {"a": 8.346, "b": 4.036, "c": 12.737, "beta": 133.5}, "sites": [["As", "4e", 0.0158, 0.3434, 0.3748], ["Se", "4e", 0.2339, 0.0579, 0.8173], ["Cl", "4e", 0.2892, 0.49, 0.0689]], "relaxed_in": "r²SCAN+rVV10", "starting_structure": "a calculated one, made by putting other elements into a structure from the Materials Project or the Crystallography Open Database and relaxing it with the learned potential PET-OMat"}, "ground_state": {"method": "r²SCAN+rVV10", "program": "dft", "energy_above_hull_meV_per_atom": 17, "band_gap_eV": 1.43, "magnetic_order": "none"}, "notes_on_the_results": {"notes": ["The gap with spin–orbit coupling is HSE06's, less the 0.01 eV that the coupling takes from the gap in r²SCAN on this structure.", "The remaining notes are on the crystal's structure and ground state.", "The crystal's relaxation moved far from the starting structure.", "Learned potentials relaxed some other structures of this formula and put them higher, and DFT didn't calculate them, so one may still be lower."]}, "run_times": {"this_property": ["HSE06 single point with band energies (12 atoms, 72 k-points, bands at 4 k-points): 21 s on 16 vCPUs (AMD EPYC).", "r²SCAN single point, 2 runs (12 atoms): 13 s (36 k-points) and 26 s (126 k-points) on 4 vCPUs (Intel Xeon).", "r²SCAN single point with band energies (12 atoms, 36 k-points, bands at 94 k-points): 13 s on 16 vCPUs (AMD EPYC).", "r²SCAN single point with band energies (12 atoms, 36 k-points, bands at 40 k-points): 15 s on 4 vCPUs (Intel Xeon).", "r²SCAN+SOC single point with band energies (12 atoms, 36 k-points, with a search for the band edges over many further k-points): 14 s on 16 vCPUs (Intel Xeon).", "Together these used 16 vCPU-minutes.", "Of these, the runs added for a study of the band edges with spin–orbit coupling (methods run: r²SCAN, r²SCAN+SOC) used 11 vCPU-minutes.", "A calculation may also rest on runs that weren't added for it."]}}